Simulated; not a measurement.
{"formula": "C6H10N4O4", "space_group": "P-1", "property": "effective masses", "method": {"name": "r²SCAN+rVV10 without spin–orbit coupling or phonons, as the bare bands' conductivity masses, averaged over each edge's carriers at 300 K", "program": "The DFT code and BoltzTraP2 26.3.1"}, "notes": ["A carrier's mass is the harmonic mean over directions.", "The distance to the next band is the least at one k-point, among the states within 0.1 eV of the edge.", "A density-of-states mass gives the effective density of states at 300 K, and can lie under the conductivity mass where a band isn't parabolic.", "Values are capped at 50 mₑ. A heavier mass is only rough, and the interpolation's noise can make it far too light.", "Coordinates of k are in the reciprocal axes of the conventional cell."], "caution": "Some of these results are doubtful; see the notes after them.", "structure": {"cell": {"a": 7.06, "b": 7.341, "c": 8.51, "alpha": 88.39, "beta": 85.49, "gamma": 68.49}, "sites": [["C", "2i", 0.1495, 0.1106, 0.1085], ["C", "2i", 0.1569, 0.574, 0.2419], ["C", "2i", 0.185, 0.8836, 0.3153], ["C", "2i", 0.248, 0.6276, 0.5072], ["C", "2i", 0.2735, 0.9509, 0.5523], ["C", "2i", 0.2928, 0.7596, 0.6097], ["H", "2i", -0.0038, 0.6298, 0.2177], ["H", "2i", 0.0408, 0.2363, 0.1731], ["H", "2i", 0.1146, 0.1135, 0.9867], ["H", "2i", 0.1976, 0.4292, 0.294], ["H", "2i", 0.2508, 0.5691, 0.1332], ["H", "2i", 0.3048, 0.1037, 0.1172], ["H", "2i", 0.2929, 0.2129, 0.5957], ["H", "2i", 0.3544, 0.0407, 0.7498], ["H", "2i", 0.3823, 0.423, 0.823], ["H", "2i", 0.4774, 0.2916, 0.9657], ["O", "2i", 0.1313, 0.9317, 0.1715], ["O", "2i", 0.2563, 0.4629, 0.5448], ["O", "2i", 0.3937, 0.7905, 0.8476], ["O", "2i", 0.405, 0.2954, 0.8722], ["N", "2i", 0.1949, 0.6997, 0.3564], ["N", "2i", 0.2181, 0.0082, 0.4054], ["N", "2i", 0.3066, 0.0789, 0.6404], ["N", "2i", 0.3527, 0.6844, 0.7512]], "relaxed_in": "r²SCAN+rVV10", "starting_structure": "a measured one from the Crystallography Open Database"}, "values": {"electron_mass_mₑ": 4.3, "electron_masses_by_direction_mₑ": {"at 9° from b": 2.4, "at 25° from [1−11]": 5.8, "at 15° from [10−1]": 8.7}, "electron_density_of_states_mass_mₑ": 4.2, "effective_density_of_conduction_states_at_300_K_per_cm3": 2.2e+20, "conduction_bottom_at": "zone-boundary point k = (0, 0, 0.5)", "distance_to_the_next_conduction_band_eV": 0.19, "hole_mass_mₑ": "over 50", "hole_masses_by_direction_mₑ": {"at 9° from [01−1]": 42, "at 14° from [1−1−1]": "over 50", "at 16° from [111]": "over 50"}, "hole_density_of_states_mass_mₑ": 26, "effective_density_of_valence_states_at_300_K_per_cm3": 3.4e+21, "valence_top_at": "zone-boundary point k = (0.5, 0, 0.5)", "distance_to_the_next_valence_band_eV": 0.01}, "ground_state": {"method": "r²SCAN+rVV10", "program": "dft", "energy_above_hull_meV_per_atom": 257, "magnetic_order": "none"}, "notes_on_the_results": {"notes": ["Holes, whose edge lies at the zone-boundary point k = (0.5, 0, 0.5): 42.4 mₑ at 9° from [01−1], 170 at 14° from [1−1−1] and 300 at 16° from [111], with a harmonic mean of 92. Their density-of-states mass, with all bands and valleys, is 26.3 mₑ. At the edge's own wavevector, the next band lies 0.08 eV lower. Among the states within 0.1 eV of the edge, that vertical distance falls to about 0.01 eV.", "The gap of these bands, 1.74 eV, is well under HSE06's with spin–orbit coupling, 3.07, so their edges may be other states than the real ones, or have other shapes.", "The remaining notes are on the crystal's structure and ground state.", "Its volume ends 9% smaller than in the measured structure from which it began. The calculation leaves out thermal and zero-point expansion.", "Another structure of this formula, a measured one (COD 4504947) in space group P-1 too, made of separate C₃H₃O₃N₃ and C₃H₇ON groups, lies 148 meV per atom below the crystal.", "In our tests on crystals of molecules, so narrow a gap in r²SCAN+rVV10 was typically 25 to 40% narrower than HSE06's, which may itself be too narrow."], "on_the_method": {"known_error": "We have no test on crystals of molecules or on bands as narrow as its electrons' and holes', whose masses depend strongly on the functional, and whose real carriers often hop as small polarons."}}, "run_times": {"this_property": ["r²SCAN+rVV10 single point with band energies, 5 runs (48 atoms, 24 k-points): from 9 s (bands at 1 k-point) to 35 s (bands at 320 k-points) on 16 vCPUs, summing to 1.8 min.", "BoltzTraP2, band interpolation and Boltzmann transport (48 atoms, 4 bands, 336 irreducible k-points): 2 s on 4 vCPUs (AMD EPYC).", "Together these used 28 vCPU-minutes."]}}